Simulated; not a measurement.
{"formula": "RbK4Pu3O12", "space_group": "I4/m", "property": "magnetic ordering temperature, exchange couplings and magnons", "method": {"name": "r²SCAN+U (U = 1 eV on Pu) fit to collinear orders' energies, with a classical Monte Carlo", "program": "The DFT code and UppASD 6.0.2", "known_error": "Our tests had too few crystals with such spins to give its error."}, "notes": ["The couplings are from the energies of collinear orders, with the relaxed crystal held. 13 runs were made, in cells of up to 40 atoms. The k-meshes have 18 to 27 points.", "The Curie–Weiss temperature is much rougher than an ordering temperature, and can have the wrong sign where couplings compete.", "With a U the couplings and magnons may still be too strong. Classical spins order too low, which can hide that in the temperature.", "An element's sites are numbered as they come in the structure.", "The remaining notes are on the crystal's structure and ground state.", "With spin–orbit coupling a gap in r²SCAN+U is usually too narrow, so it needn't be nearer the real one than the gap without.", "r²SCAN+U can choose the wrong magnetic order, or give one to a crystal that really has none.", "With a U, an order of the f orbitals can distort a crystal far more than it really does."], "caution": "The crystal's structure or ground state is in some doubt; see the notes after the results.", "structure": {"cell": {"a": 8.65, "c": 8.814}, "sites": [["Rb", "2a", 0, 0, 0], ["K", "8f", 0.25, 0.25, 0.25], ["Pu", "2b", 0, 0, 0.5], ["Pu", "4c", 0, 0.5, 0], ["O", "4d", 0, 0.5, 0.25], ["O", "4e", 0, 0, 0.2918], ["O", "8h", 0.0445, 0.2953, 0], ["O", "8h", 0.2592, 0.5432, 0]], "relaxed_in": "r²SCAN+U (U = 1 eV on Pu)", "starting_structure": "a calculated one from the Alexandria database"}, "values": {"curie_temperature_K": null}, "ground_state": {"method": "r²SCAN+U", "program": "dft", "energy_above_hull_meV_per_atom": 20, "magnetic_order": "ferromagnetic"}, "notes_on_the_results": {"notes": ["Because of the f moments of Pu, none of the figures below is given as a value.", "They are fitted to E = −Σ J e·e over pairs of unit vectors, so a positive J favours parallel spins. There are 7 couplings, out to 7.5 Å, which take in those of longer bonds. Of the couplings, 3 are too small to tell from none, and taken as none. The fit misses the energies by 0.02 meV per spin, where those energies span 13 meV per spin. The spins are Pu2 2.0 and Pu1 1.0 μB, by the orders' net moments. Spin–orbit coupling is left out, and the functional describes the f moments of Pu badly, so what follows may be far from the truth.", "The chief couplings in meV, each with the first atom's number of such neighbours: Pu2–Pu1 +3.25 (2 at 4.33 Å), −0.01 (4 at 6.17 Å); Pu2–Pu2 +2.94 (2 at 4.41 Å), +0.11 (4 at 6.12 Å).", "All of one atom's couplings add up to: Pu2 +12.8, Pu1 +12.9 meV.", "In the model this order is stable against every small turn, so no spiral, canting or other order lies lower.", "In a classical Monte Carlo (UppASD) it orders at 32 K, against 50 K in mean field. The Curie–Weiss temperature is +44 K for these classical spins.", "Magnons, by UppASD's linear spin-wave theory without anisotropy: their band is 36 meV wide, and the stiffness D of ħω = Dq² is 49 meV Å². That is an exchange stiffness A of 0.30 pJ/m.", "With the same couplings, quantum spins that all had one S would have mean-field and Curie–Weiss temperatures (S + 1)/S times as large as these classical ones. But the model's moments differ in size, and if the real spins do too, no such factor holds.", "The remaining notes are on the crystal's structure and ground state.", "The crystal's relaxation began in space group Im-3m with 20 atoms in the primitive cell, and didn't keep that symmetry.", "The ground state's moments on plutonium are the spins alone, without the orbital moments that spin–orbit coupling brings. The real moments on plutonium, and their order, may be quite different, or they may vanish."]}, "run_times": {"this_property": ["r²SCAN+U single point, 10 runs (40 atoms, spin-polarised): from 23 s to 1.8 min (both of those: 3×3×3 k-mesh) on 16 vCPUs, summing to 8.2 min.", "r²SCAN+U single point, 3 runs (20 atoms, 3×3×3 k-mesh, spin-polarised): 41 to 64 s each on 4 vCPUs (Intel Xeon), summing to 2.5 min.", "UppASD, classical Heisenberg Monte Carlo temperature scan with the model's ground state and spin waves (3 spins and 18 couplings per cell, supercells of some thousands of spins): 20 s on 16 vCPUs (AMD EPYC).", "Together these used 2.4 vCPU-hours."]}}